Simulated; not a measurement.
{"formula": "Hf2TiNi2Pd2As4", "space_group": "Pm", "property": "relaxed structure and formation energy", "method": {"name": "r²SCAN", "program": "dft", "known_error": "On compounds other than oxides and halides in our tests, it missed measured formation enthalpies by 0.06 eV per atom and volumes by 1.6% on average. Its competing phases and elements may have used any of our builds. Put on one zero, their energies agreed within 0.13 meV per atom in nine of ten, but about one magnetic run in fifty ended in another state."}, "notes": ["A learned potential took the relaxation's first steps, and DFT finished it. No distortion of lower symmetry was looked for, except any that an order of spins or orbitals brings, so the crystal may be unstable against one.", "The values with spin–orbit coupling rest on a further run, with no atom moved. All the others leave it out.", "The hull is built from a list of measured and predicted phases of these elements, in the same method. Most of those were relaxed by a learned potential and then loosely by DFT, which in a few left the potential's cell as it was.", "In our tests the cohesive energies of 22 transition metals missed by 0.4 eV per atom on average, and a compound carries its elements' errors in proportion.", "The states at the Fermi level are averaged over about 0.1 eV.", "A label such as Hf1 counts that element's sites, in the structure's order.", "The formation energy is relative to hcp Hf, ω-Ti (lower in r²SCAN than its usual form), ferromagnetic fcc Ni, fcc Pd (ferromagnetic in r²SCAN, unlike the real metal; the moments lower that metal by about 10 meV per Pd atom) and black As (not its usual form).", "Our list of phases has no other structure of this formula, so none was compared."], "values": {"formation_energy_eV_per_atom": -0.798, "energy_above_hull_meV_per_atom": 13, "cohesive_energy_eV_per_atom": 5.02, "band_gap_eV": 0.0, "states_at_fermi_level_per_eV_per_atom": 0.12, "unenhanced_sommerfeld_coefficient_mJ_per_K2_per_mol_of_atoms": 0.27, "density_g_per_cm3": 9.56, "volume_Å3_per_atom": 16.34, "magnetic_order": "none", "formation_energy_with_spin_orbit_eV_per_atom": -0.796, "band_gap_with_spin_orbit_eV": 0.0, "states_at_fermi_level_with_spin_orbit_per_eV_per_atom": 0.12, "dimensions_of_bonding": 3, "is_polar": true, "nearest_neighbours_Å": {"Ni–As": 2.35, "Pd–As": 2.49, "Ti–As": 2.55, "Hf–As": 2.73}, "neighbours": {"Hf1": "5 As (1 at 2.73, 2 at 2.76 and 2 at 2.77 Å), 3 Pd (1 at 2.91 and 2 at 2.94 Å), 3 Ni (2 at 2.94 and 1 at 3.04 Å), 2 Ti at 3.29 and 3.36 Å and 2 Hf at 3.37 Å", "Hf2": "5 As (1 at 2.74, 2 at 2.76 and 2 at 2.83 Å), 3 Pd (1 at 2.88 and 2 at 2.89 Å), 3 Ni (2 at 2.95 and 1 at 3.05 Å) and 2 Hf at 3.37 Å", "Ti": "5 As (2 at 2.55, 1 at 2.57 and 2 at 2.72 Å), 3 Ni at 2.90 Å, 3 Pd (2 at 2.90 and 1 at 3.19 Å) and 2 Hf at 3.29 and 3.36 Å [1 more As at 3.59 Å]", "Ni1": "4 As (2 at 2.35, 1 at 2.36 and 1 at 2.40 Å), 2 Ni at 2.80 Å, 1 Ti at 2.90 Å and 3 Hf (2 at 2.95 and 1 at 3.04 Å)", "Ni2": "4 As (2 at 2.35, 1 at 2.39 and 1 at 2.40 Å), 2 Ni at 2.80 Å, 2 Ti at 2.90 Å and 3 Hf (2 at 2.94 and 1 at 3.05 Å)", "Pd1": "4 As (1 at 2.49, 2 at 2.56 and 1 at 2.81 Å), 2 Pd at 2.77 Å, 3 Hf (2 at 2.89 and 1 at 2.91 Å) and 1 Ti at 3.19 Å [PdAs₄ tetrahedron, uneven bonds, angles 95 to 117°]", "Pd2": "4 As (1 at 2.51, 2 at 2.58 and 1 at 2.75 Å), 2 Pd at 2.77 Å, 3 Hf (1 at 2.88 and 2 at 2.94 Å) and 2 Ti at 2.90 Å [PdAs₄ tetrahedron, angles 94 to 119°]", "As1": "1 Ni at 2.36 Å, 1 Ti at 2.57 Å, 3 Pd (2 at 2.58 and 1 at 2.81 Å) and 2 Hf at 2.83 Å", "As2": "3 Ni (2 at 2.35 and 1 at 2.40 Å), 1 Pd at 2.49 Å and 3 Hf (1 at 2.73 and 2 at 2.76 Å)", "As3": "3 Ni (2 at 2.35 and 1 at 2.40 Å), 1 Pd at 2.51 Å, 2 Ti at 2.72 Å and 3 Hf (1 at 2.74 and 2 at 2.76 Å)", "As4": "1 Ni at 2.39 Å, 2 Ti at 2.55 Å, 3 Pd (2 at 2.56 and 1 at 2.75 Å) and 2 Hf at 2.77 Å"}, "shortest_distances_of_other_pairs_Å": {"Ti–Ti": 3.78}, "lowest_mixture_of_other_formulas": [{"formula": "Hf3Pd4As4", "space_group": "Pm", "share_of_atoms": 0.43, "formation_energy_eV_per_atom": -0.847, "structure_is_from": "OQMD"}, {"formula": "Ti3Ni4As4", "space_group": "Pm", "share_of_atoms": 0.333, "formation_energy_eV_per_atom": -0.76, "structure_is_from": "OQMD"}, {"formula": "Hf3Ni3As4", "space_group": "I-43d", "share_of_atoms": 0.199, "formation_energy_eV_per_atom": -0.851, "structure_is_from": "Alexandria"}, {"formula": "HfPd5As", "space_group": "P4/mmm", "share_of_atoms": 0.034, "formation_energy_eV_per_atom": -0.684, "structure_is_from": "Alexandria"}, {"formula": "NiPd2As2", "space_group": "Ibam", "share_of_atoms": 0.004, "formation_energy_eV_per_atom": -0.381, "structure_is_by_analogy": true}], "energy_above_that_mixture_meV_per_atom": 13}, "structure": {"cell": {"a": 6.36, "b": 3.784, "c": 7.47, "beta": 91.65}, "sites": [["Hf", "1a", 0, 0, 0], ["Hf", "1b", 0.0731, 0.5, 0.3702], ["Ti", "1a", 0.5013, 0, 0.8689], ["Ni", "1a", 0.3919, 0, 0.2426], ["Ni", "1b", 0.6819, 0.5, 0.1249], ["Pd", "1a", 0.8991, 0, 0.6174], ["Pd", "1b", 0.1838, 0.5, 0.7461], ["As", "1a", 0.3319, 0, 0.5524], ["As", "1a", 0.7657, 0, 0.3], ["As", "1b", 0.308, 0.5, 0.0687], ["As", "1b", 0.7613, 0.5, 0.8138]], "relaxed_in": "r²SCAN", "before_relaxation": {"source": "a calculated one from the Open Quantum Materials Database", "space_group": "Pm", "cell": {"a": 6.369, "b": 3.813, "c": 7.519, "beta": 91.27}, "sites": [["Hf", "1a", 0, 0, 0], ["Hf", "1b", 0.0725, 0.5, 0.3705], ["Ti", "1a", 0.5017, 0, 0.8706], ["Ni", "1a", 0.3904, 0, 0.2425], ["Ni", "1b", 0.6843, 0.5, 0.1253], ["Pd", "1a", 0.8973, 0, 0.6179], ["Pd", "1b", 0.185, 0.5, 0.7447], ["As", "1a", 0.336, 0, 0.5533], ["As", "1a", 0.7655, 0, 0.3015], ["As", "1b", 0.3074, 0.5, 0.0677], ["As", "1b", 0.7609, 0.5, 0.8122]]}}, "notes_on_the_results": {"notes": ["Through its 5 As, Hf1 shares edges with 4 Hf, 2 Ti, 3 Ni and 3 Pd, and corners with 4 Ti, 5 Ni and 3 Pd. Through its 5 As, Hf2 shares edges with 4 Hf, 3 Ni and 3 Pd, and corners with 4 Ti, 5 Ni and 3 Pd. Through its 5 As, Ti shares edges with 2 Hf, 2 Ti, 3 Ni and 3 Pd, and corners with 8 Hf, 3 Ni and 5 Pd. Through its 4 As, Ni1 shares edges with 3 Hf, 1 Ti and 2 Ni, and corners with 5 Hf, 3 Ti, 2 Ni (Ni–As–Ni 107°) and 6 Pd. Through its 4 As, Ni2 shares edges with 3 Hf, 2 Ti and 2 Ni, and corners with 5 Hf, 2 Ni (Ni–As–Ni 107°) and 6 Pd. Through its 4 As, Pd1 shares edges with 3 Hf, 1 Ti and 2 Pd, and corners with 3 Hf, 3 Ti, 6 Ni and 2 Pd (Pd–As–Pd 95°). Through its 4 As, Pd2 shares edges with 3 Hf, 2 Ti and 2 Pd, and corners with 3 Hf, 2 Ti, 6 Ni and 2 Pd (Pd–As–Pd 94°).", "No lower state came from starting with parallel or opposed spins.", "It has no gap, as the valence and conduction bands overlap, by at least 0.33 eV.", "With spin–orbit coupling it has no gap, as the valence and conduction bands overlap by at least 0.29 eV. Without it there is none, as they overlap by at least 0.33 eV. The two overlaps come from different k-points, so a change in them needn't all be the coupling's."]}, "run_times": {"relaxation_and_ground_state": ["The learned potential PET-OMat, first guess at the structure, which DFT may not use (11 atoms): 11 s on 4 vCPUs (Intel Xeon).", "r²SCAN single point, 4 runs (11 atoms): from 24 s (180 k-points, light settings) to 40 s (54 k-points, spin-polarised) on 4 vCPUs (AMD EPYC), summing to 2.0 min.", "r²SCAN single point, 8 runs: from 13 s (11 atoms, 192 k-points, spin-polarised, light settings) to 41 s (22 atoms, 96 k-points, spin-polarised, light settings) on 16 vCPUs (AMD EPYC), summing to 3.4 min.", "r²SCAN relaxation (11 atoms, 210 k-points, 6 steps): 29 s on 16 vCPUs (AMD EPYC).", "r²SCAN single point with band energies, 3 runs (11 atoms, 240 k-points): from 14 s (bands at 29 k-points) to 74 s (bands at 1,148 k-points) on 16 vCPUs (AMD EPYC), summing to 2.1 min.", "r²SCAN single point with density of states (11 atoms, 96 k-points, 768-point k-mesh for the density of states): 20 s on 16 vCPUs (AMD EPYC).", "r²SCAN+SOC single point with density of states (11 atoms, 96 k-points, 768-point k-mesh for the density of states): 55 s on 16 vCPUs (AMD EPYC).", "r²SCAN+SOC single point with band energies (11 atoms, 96 k-points, bands at 14 k-points): 30 s on 16 vCPUs (AMD EPYC).", "Together these used 2.2 vCPU-hours."]}}